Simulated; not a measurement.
{"formula": "K2Nd2US6", "space_group": "C2/m", "property": "effective masses", "method": {"name": "r²SCAN+rVV10 without spin–orbit coupling or phonons, as the bare bands' conductivity masses, averaged over each edge's carriers at 300 K", "program": "Our DFT code and BoltzTraP2 26.3.1"}, "notes": ["A carrier's mass is the harmonic mean over directions.", "The distance to the next band is the least at one k-point, among the states within 0.1 eV of the edge.", "The masses are averaged over magnetic domains.", "Real 4f levels, which are left out, can lie within the gap, and then take the place of a band edge.", "The moments are held in their order, which a real crystal may have lost at 300 K. Another order, even of nearly the same energy, can halve or double a heavy mass.", "Values are capped at 50 mₑ. A heavier mass is only rough, and the interpolation's noise can make it far too light.", "In reality an actinide's 5f bands are much changed by spin–orbit coupling and by correlation, which are left out, so the figures for any edge that is made of them are only a rough guide.", "The remaining notes are on the crystal's structure and ground state.", "Nd is calculated as trivalent, with its 4f electrons held in the core, so their moment and levels are left out. Its PAW file is pslibrary's, regenerated with an added f projector that was set by agreement with VASP.", "A partly filled 5f shell has several states in r²SCAN, and a calculation can end in one that is up to 0.1 eV per atom above the lowest, with another gap and another ranking of the magnetic orders.", "The ground state's moments on uranium are the spins alone, without the orbital moments that spin–orbit coupling brings. The real moments on uranium, and their order, may be quite different, or they may vanish.", "r²SCAN puts the filled 5f levels of uranium too high and the empty ones too low, so the real gap may be much wider than r²SCAN's.", "With spin–orbit coupling a gap in r²SCAN+rVV10 is usually too narrow, so it needn't be nearer the real one than the gap without.", "The ground state's values with spin–orbit coupling are our DFT code's without it, plus the changes that VASP finds in r²SCAN, since our DFT code can't add it with our PAW files that hold 4f electrons in the core.", "r²SCAN+rVV10 can choose the wrong magnetic order, or give one to a crystal that really has none."], "caution": "Some of these results are doubtful; see the notes after them.", "values": {"electron_mass_mₑ": 3.5, "electron_masses_by_direction_mₑ": {"along a": 2.0, "along b": 2.9, "normal to the ab plane": "over 50"}, "electron_density_of_states_mass_mₑ": 4.4, "effective_density_of_conduction_states_at_300_K_per_cm3": 2.3e+20, "distance_to_the_next_conduction_band_of_its_spin_eV": 0.24, "hole_mass_mₑ": 19, "hole_masses_by_direction_mₑ": {"along b": 9.3, "along a": 23, "normal to the ab plane": "over 50"}, "hole_density_of_states_mass_mₑ": 10, "effective_density_of_valence_states_at_300_K_per_cm3": 8.3e+20, "distance_to_the_next_valence_band_of_its_spin_eV": 0.05}, "structure": {"cell": {"a": 7.15, "b": 12.337, "c": 7.728, "beta": 108.18}, "sites": [["K", "4g", 0, 0.1698, 0], ["Nd", "4h", 0, 0.334, 0.5], ["U", "2c", 0, 0, 0.5], ["S", "4i", 0.2485, 0, 0.2981], ["S", "8j", 0.2276, 0.1623, 0.7026]], "relaxed_in": "r²SCAN+rVV10", "starting_structure": "a calculated one from the Alexandria database"}, "ground_state": {"method": "r²SCAN+rVV10", "program": "our DFT code", "energy_above_hull_meV_per_atom": 42, "magnetic_order_without_4f_moments": "antiferromagnetic"}, "notes_on_the_results": {"notes": ["Electrons: 2.05 mₑ along a, 2.93 along b and 64 normal to the ab plane, with a harmonic mean of 3.55. Their density-of-states mass, with all bands and valleys, is 4.38 mₑ. At the edge's own wavevector, the next band of its spin lies 0.35 eV higher. Among the states within 0.1 eV of the edge, that vertical distance falls to about 0.24 eV.", "Holes: 9.29 mₑ along b, 22.6 along a and 350 normal to the ab plane, with a harmonic mean of 19.4. Their density-of-states mass, with all bands and valleys, is 10.3 mₑ. At the edge's own wavevector, the next band of its spin lies 0.09 eV lower. Among the states within 0.1 eV of the edge, that vertical distance falls to about 0.05 eV.", "The gap of these bands, 0.83 eV, is well under HSE06's, 2.65, so their edges may be other states than the real ones, or have other shapes.", "The magnetic cell is twice as large as the crystal's primitive cell. That folds the bands, so the next band can be the same one, brought from another wavevector.", "The remaining notes are on the crystal's structure and ground state.", "In its magnetic order, a distortion strains the crystal by up to 0.2%, which is averaged out in the structure that is given.", "The ground state's band edges weren't searched for again with spin–orbit coupling, so its gap with that may be too wide."], "on_the_method": {"known_error": "We have no test on magnets or on bands as narrow as its electrons' and holes', whose masses depend strongly on the functional, and whose real carriers often hop as small polarons."}}, "run_times": {"this_property": ["Our DFT code, r²SCAN+rVV10 single point with band energies, 5 runs (22 atoms, 72 k-points, spin-polarised): from 2.4 min (bands at 248 k-points) to 5.1 min (bands at 320 k-points) on 16 vCPUs (Intel Xeon), summing to 17 min.", "BoltzTraP2, band interpolation and Boltzmann transport (22 atoms, 10 bands, 553 irreducible k-points): 8 s on 4 vCPUs (Intel Xeon).", "Together these used 4.6 vCPU-hours."]}}